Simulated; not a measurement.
{"formula": "TiP2S8", "space_group": "P-4n2", "property": "electric field gradients and quadrupole couplings", "method": {"name": "r²SCAN+rVV10", "program": "dft", "known_error": "In our tests on 74 crystals, 83 quadrupole couplings of various elements lay typically 10% from the measured ones, and within 25% four times in five, though small ones can be far off."}, "notes": ["The gradients are for atoms at rest. Vzz is the tensor's principal value of largest size. A coupling is the size of eQVzz/h, for the isotope's tabulated quadrupole moment Q (Stone, IAEA, INDC(NDS)-0833, 2021). A site's number counts its element's sites in the structure's order.", "The remaining notes are on the crystal's structure and ground state.", "The gap in r²SCAN+rVV10 is typically 20 to 30% too narrow, by our tests."], "structure": {"cell": {"a": 12.166, "c": 7.138}, "sites": [["Ti", "4f", 0.0921, 0.4079, 0.25], ["P", "8i", 0.0735, 0.1726, 0.0767], ["S", "8i", 0.0089, 0.7779, 0.3008], ["S", "8i", 0.0217, 0.8548, 0.834], ["S", "8i", 0.0578, 0.5599, 0.4803], ["S", "8i", 0.1835, 0.2861, 0.003]], "relaxed_in": "r²SCAN+rVV10", "starting_structure": "a guess, made by putting other elements into another crystal's structure, and relaxing or resizing it with learned potentials"}, "values": {"sites": {"Ti": {"Vzz_1e21_V_per_m2": -3.14, "asymmetry": 0.24, "Vzz_axis": "at 59° to its shortest bond (to S)", "isotope": "49Ti", "quadrupole_coupling_size_MHz": 18.7, "highest_NQR_line_MHz": 3.99}, "P": {"Vzz_1e21_V_per_m2": -4.08, "asymmetry": 0.63}, "S1": {"Vzz_1e21_V_per_m2": 16.7, "asymmetry": 0.52, "isotope": "33S", "quadrupole_coupling_size_MHz": 28.1, "highest_NQR_line_MHz": 14.7}, "S2": {"Vzz_1e21_V_per_m2": -20.5, "asymmetry": 0.66, "isotope": "33S", "quadrupole_coupling_size_MHz": 34.3, "highest_NQR_line_MHz": 18.4}, "S3": {"Vzz_1e21_V_per_m2": 19.0, "asymmetry": 0.06, "isotope": "33S", "quadrupole_coupling_size_MHz": 31.9, "highest_NQR_line_MHz": 16.0}, "S4": {"Vzz_1e21_V_per_m2": 17.7, "asymmetry": 0.39, "isotope": "33S", "quadrupole_coupling_size_MHz": 29.7, "highest_NQR_line_MHz": 15.2}}}, "ground_state": {"method": "r²SCAN+rVV10", "program": "dft", "energy_above_hull_meV_per_atom": 0, "magnetic_order": "none"}, "run_times": {"this_property": ["r²SCAN+rVV10 single point with electric field gradients (44 atoms, 54 k-points): 38 s on 16 vCPUs (AMD EPYC)."]}}